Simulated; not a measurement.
{"formula": "Mn2GeO4", "space_group": "Pnma", "property": "electronic permittivity and Born charges", "method": {"name": "HSE06 perturbation theory, with the ions held, on the structure from r²SCAN+U (U = 1.7 eV on Mn), in its magnetic order", "program": "dft", "known_error": "In our tests of HSE06 on 15 magnetic insulators, beside four in which it gave no value or didn't finish, the electronic permittivity was typically 6% from the measured one, and no crystal's mean error was much over 10%, except in two compounds of Eu, whose values were 20 and 51% too high."}, "notes": ["The indices and the reflectance, at normal incidence, hold well below the gap and above the vibrations, and the polarisability is by Clausius and Mossotti's relation. A single permittivity is a mean over directions, and the single index and the reflectance follow from the mean electronic permittivity. The principal indices are listed lowest first, and the birefringence is their spread.", "Tensors have x along a and y in the plane of a and b, and a Born tensor is that of the atom at its site's listed position, with a row for each direction of the field. An element's sites are numbered in the structure's order.", "The structure's stability wasn't tested in HSE06.", "The remaining notes are on the crystal's structure and ground state.", "In our tests on oxides of divalent Mn or Ni, the gap in r²SCAN with a U was mostly too narrow, by up to 1.8 eV.", "r²SCAN+U can choose the wrong magnetic order, or give one to a crystal that really has none."], "values": {"electronic_permittivity": 3.52, "refractive_index": 1.88, "principal_refractive_indices": [1.836, 1.874, 1.918], "birefringence": 0.082, "reflectance_below_the_gap": 0.093, "electronic_polarisability_Å3_per_formula_unit": 9.33, "electronic_permittivity_tensor": [[3.37, 0, 0], [0, 3.51, 0], [0, 0, 3.68]], "born_charges_e": [{"site": "Mn1", "mean": 2.33, "tensor": [[1.99, -0.4, 0.13], [-0.39, 2.39, -0.28], [0.04, -0.08, 2.62]]}, {"site": "Mn2", "mean": 2.46, "tensor": [[2.71, 0, 0.06], [0, 2.51, 0], [-0.05, 0, 2.16]]}, {"site": "Ge", "mean": 3.07, "tensor": [[2.72, 0, 0], [0, 3.03, 0], [-0.06, 0, 3.45]]}, {"site": "O1", "mean": -1.97, "tensor": [[-2.22, 0, 0.03], [0, -1.77, 0], [0.08, 0, -1.92]]}, {"site": "O2", "mean": -1.98, "tensor": [[-1.62, 0, -0.03], [0, -1.67, 0], [-0.05, 0, -2.64]]}, {"site": "O3", "mean": -1.95, "tensor": [[-1.79, 0.23, 0.05], [0.23, -2.25, 0.02], [-0.02, 0.11, -1.83]]}]}, "measured": ["Measured on Mn2GeO4 (high-pressure form, orthorhombic, Pbam): refractive index 2.04 (mean index)."], "structure": {"cell": {"a": 10.704, "b": 6.311, "c": 5.067}, "sites": [["Mn", "4a", 0, 0, 0], ["Mn", "4c", 0.2201, 0.25, 0.489], ["Ge", "4c", 0.4031, 0.25, 0.9341], ["O", "4c", 0.0537, 0.25, 0.7198], ["O", "4c", 0.4064, 0.25, 0.2775], ["O", "8d", 0.1652, 0.5295, 0.2743]], "relaxed_in": "r²SCAN+U (U = 1.7 eV on Mn)", "starting_structure": "a calculated one from the Materials Project"}, "ground_state": {"method": "r²SCAN+U", "program": "dft", "energy_above_hull_meV_per_atom": 0, "magnetic_order": "antiferromagnetic"}, "run_times": {"this_property": ["HSE06 single point (28 atoms, 18 k-points, spin-polarised): 60 s on 16 vCPUs (AMD EPYC).", "HSE06 DFPT permittivity and Born charges with their ground state (28 atoms, 18 k-points, spin-polarised): 31 min on 32 vCPUs (AMD EPYC).", "Together these used 17 vCPU-hours."]}}